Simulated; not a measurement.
{"formula": "Mg6GaSn5", "space_group": "P2/m", "property": "relaxed structure and formation energy", "method": {"name": "r²SCAN", "program": "dft", "known_error": "On alloys and other crystals with few anions or none in our tests, it missed measured formation enthalpies by 0.05 eV per atom and volumes by 1.5% on average. Its competing phases and elements may have used any of our builds. Put on one zero, their energies agreed within 0.13 meV per atom in nine of ten, but about one magnetic run in fifty ended in another state."}, "notes": ["A learned potential took the relaxation's first steps, and DFT finished it. No distortion of lower symmetry was looked for, except any that an order of spins or orbitals brings, so the crystal may be unstable against one.", "The values with spin–orbit coupling rest on a further run, with no atom moved. All the others leave it out.", "The hull is built from a list of measured and predicted phases of these elements, in the same method. Most of those were relaxed by a learned potential and then loosely by DFT, which in a few left the potential's cell as it was.", "The states at the Fermi level are averaged over about 0.1 eV.", "A label such as Mg1 counts that element's sites, in the structure's order.", "The formation energy is relative to hcp Mg, α-Ga and grey Sn.", "Our list of phases has no other structure of this formula, so none was compared.", "r²SCAN puts grey tin, the reference for Sn, about 0.1 eV per atom too far below white tin, the metal (against the real difference in Mehl et al., arXiv:2010.07168). So a metal's formation energy can be about 0.1 eV too high for each Sn atom, as our fit to measured intermetallics also finds, with a wide scatter. That changes its energy above the hull only where elemental Sn is a competing phase."], "values": {"formation_energy_eV_per_atom": -0.079, "energy_above_hull_meV_per_atom": 119, "cohesive_energy_eV_per_atom": 2.53, "band_gap_eV": 0.0, "states_at_fermi_level_per_eV_per_atom": 0.37, "unenhanced_sommerfeld_coefficient_mJ_per_K2_per_mol_of_atoms": 0.87, "density_g_per_cm3": 4.94, "volume_Å3_per_atom": 22.68, "magnetic_order": "none", "formation_energy_with_spin_orbit_eV_per_atom": -0.078, "band_gap_with_spin_orbit_eV": 0.0, "states_at_fermi_level_with_spin_orbit_per_eV_per_atom": 0.37, "dimensions_of_bonding": 3, "is_polar": false, "nearest_neighbours_Å": {"Mg–Ga": 3.06, "Mg–Sn": 3.09}, "neighbours": {"Mg1": "6 Sn (2 at 3.09, 2 at 3.16 and 2 at 3.17 Å), 2 Ga at 3.12 Å and 4 Mg (1 at 3.20, 2 at 3.22 and 1 at 3.36 Å)", "Mg2": "1 Ga at 3.06 Å, 7 Sn at 3.09 to 3.18 Å and 4 Mg (2 at 3.22, 1 at 3.35 and 1 at 3.37 Å) [cuboctahedron]", "Ga": "8 Mg (4 at 3.06 and 4 at 3.12 Å) and 4 Sn (2 at 3.23 and 2 at 3.28 Å) [cuboctahedron]", "Sn1": "8 Mg (4 at 3.10 and 4 at 3.16 Å), 2 Ga at 3.28 Å and 2 Sn at 3.29 Å [cuboctahedron]", "Sn2": "8 Mg (4 at 3.09, 2 at 3.15 and 2 at 3.18 Å), 1 Ga at 3.23 Å and 3 Sn (2 at 3.28 and 1 at 3.36 Å) [cuboctahedron]", "Sn3": "8 Mg at 3.15 to 3.18 Å and 4 Sn (1 at 3.25, 2 at 3.28 and 1 at 3.29 Å) [cuboctahedron]"}, "lowest_mixture_of_other_formulas": [{"formula": "Mg2Sn", "space_group": "Fm-3m", "share_of_atoms": 0.7, "formation_energy_eV_per_atom": -0.26, "structure_is_from": "the Materials Project"}, {"formula": "Sn", "share_of_atoms": 0.183}, {"formula": "Mg2Ga5", "space_group": "I4/mmm", "share_of_atoms": 0.117, "formation_energy_eV_per_atom": -0.137, "structure_is_from": "the Materials Project"}], "energy_above_that_mixture_meV_per_atom": 119}, "structure": {"cell": {"a": 5.354, "b": 6.566, "c": 7.774, "beta": 95.02}, "sites": [["Mg", "2i", 0, 0.2441, 0], ["Mg", "4o", 0.3346, 0.245, 0.6748], ["Ga", "1d", 0.5, 0, 0], ["Sn", "1e", 0.5, 0.5, 0], ["Sn", "2m", 0.1727, 0, 0.3295], ["Sn", "2n", 0.1679, 0.5, 0.3361]], "relaxed_in": "r²SCAN", "before_relaxation": {"source": "a calculated one from the Alexandria database", "space_group": "P2/m", "cell": {"a": 5.395, "b": 6.701, "c": 7.795, "beta": 97.17}, "sites": [["Mg", "2i", 0, 0.2448, 0], ["Mg", "4o", 0.3321, 0.2437, 0.6741], ["Ga", "1d", 0.5, 0, 0], ["Sn", "1e", 0.5, 0.5, 0], ["Sn", "2m", 0.1746, 0, 0.3292], ["Sn", "2n", 0.1714, 0.5, 0.3375]]}}, "notes_on_the_results": {"notes": ["The relaxed crystal is itself among the listed phases, one from Alexandria.", "No moments survive from a start with parallel spins."]}, "run_times": {"relaxation_and_ground_state": ["The learned potential PET-MAD, first guess at the structure, which DFT may not use (12 atoms): 15 s on 4 vCPUs (AMD EPYC).", "r²SCAN single point, 2 runs (12 atoms): 12 s (126 k-points, light settings) and 24 s (36 k-points, spin-polarised) on 4 vCPUs (AMD EPYC).", "r²SCAN single point, 2 runs (12 atoms): 10 s (324 k-points) and 11 s (126 k-points, spin-polarised, light settings) on 16 vCPUs (AMD EPYC).", "r²SCAN relaxation, 2 runs (12 atoms): 17 s (144 k-points, 7 steps) and 18 s (324 k-points, 4 steps) on 16 vCPUs (AMD EPYC).", "r²SCAN single point with band energies (12 atoms, 180 k-points, bands at 256 k-points): 14 s on 16 vCPUs (AMD EPYC).", "r²SCAN single point with density of states (12 atoms, 72 k-points, 576-point k-mesh for the density of states): 11 s on 16 vCPUs (AMD EPYC).", "r²SCAN+SOC single point with density of states (12 atoms, 72 k-points, 576-point k-mesh for the density of states): 38 s on 16 vCPUs (AMD EPYC).", "Together these used 35 vCPU-minutes."]}}